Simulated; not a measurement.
{"formula": "Na2PbAt4", "space_group": "Cmmm", "property": "refractive index and optical absorption", "method": {"name": "r²SCAN+rVV10 by independent particles, moved to HSE06's gap, without excitons, local fields, phonons or spin–orbit coupling", "program": "dft", "known_error": "In our tests on 54 crystals with direct gaps over 1.2 eV, it missed the refractive index measured below the gap by 3% on average, while Abbe numbers were about a quarter too high, and absorption near the edge was often only half the measured."}, "notes": ["If p, d or f levels of Pb and At form a band edge, spin–orbit coupling mixes them, which can shrink the spread between polarisations.", "The onsets share the error of HSE06's gap. In our tests on ten halides of Tl or Pb, HSE06 without spin–orbit coupling missed the measured gap by 0.3 eV on average, either way.", "In our tests on five halides of Tl or Pb, HSE06's gap with the coupling was 0.4 to 1.0 eV narrower than the measured one.", "Coordinates of k are in the reciprocal axes of the conventional cell.", "The remaining notes are on the crystal's structure and ground state.", "Nearly all the compounds of At from which the hull is built are copies of like elements' compounds, so a missing competing phase is likelier than usual.", "Spin–orbit coupling, left out unless a result names it, is strong in At. In our r²SCAN tests it raised four astatides' formation energies by 0.2 eV per At atom, lowered KAtF₄'s by as much, and narrowed the astatides' gaps by up to 0.9 eV.", "The gap in r²SCAN+rVV10 is typically 20 to 30% too narrow, by our tests.", "With spin–orbit coupling a gap in r²SCAN+rVV10 is usually too narrow, so it needn't be nearer the real one than the gap without."], "caution": "Some of these results are doubtful; see the notes after them.", "structure": {"cell": {"a": 9.218, "b": 13.107, "c": 4.636}, "sites": [["Na", "4e", 0.25, 0.25, 0], ["Pb", "2c", 0.5, 0, 0.5], ["At", "4g", 0.2416, 0, 0], ["At", "4j", 0, 0.2467, 0.5]], "relaxed_in": "r²SCAN+rVV10", "starting_structure": "a guess, made by putting other elements into another crystal's structure, with its cell estimated from like compounds, by learned potentials and a fit to DFT's volumes"}, "values": {"refractive_index_at_long_wavelengths": 2.31, "electronic_permittivity": 5.36, "refractive_index_at_589_nm": 2.5, "refractive_index_at_589_nm_by_polarisation": {"along a": 2.5, "along b": 2.49, "along c": 2.51}, "birefringence_at_long_wavelengths": 0.015, "birefringence_at_589_nm": 0.029, "abbe_number": 8.9, "onset_of_direct_absorption_at_1_per_μm_eV": 3.13, "onset_above_band_gap_eV": 0.21, "onset_of_direct_absorption_at_10_per_μm_eV": 3.49, "direct_absorption_at_589_nm_per_μm": 0, "efficiency_of_an_ideal_solar_cell_0.5_μm_thick_by_direct_absorption_percent": 2.9}, "ground_state": {"method": "r²SCAN+rVV10", "program": "dft", "energy_above_hull_meV_per_atom": 4, "magnetic_order": "none"}, "notes_on_the_results": {"notes": ["Every transition is moved up by 0.31 eV, which makes the least direct gap 3.10 eV, as in HSE06. The band gap in HSE06 is 2.93 eV, and without phonons nothing is absorbed between the two.", "The transition across r²SCAN+rVV10's least direct gap, at the zone-boundary point k = (0.5, 0.5, 0), is allowed: its Kane energy 2|p|²/m is 1.53 eV, as a mean over polarisations (3.9 along a, 0.72 along b and 0.00 along c).", "Some polarisation reaches 1 per μm at 3.10 eV, and at 3.40 eV all of them do, a spread of 0.29 eV. By axis, it is first reached at 3.10 eV along a, 3.21 eV along b and 3.40 eV along c.", "Up to 10 eV, the mean ε₂, smoothed by 0.1 eV, has peaks of 12 at 4.2 eV and 5.6 at 7.4 eV.", "Sunlight (AM1.5G) offers 2.3 mA/cm² above the band gap of 2.93 eV, of which a film 500 nm thick on a mirror, with no reflection at its front, absorbs 1.2 by direct transitions. With only the radiative loss of a perfect absorber with that gap, a film's efficiency would be 2.9%.", "Spin–orbit coupling, which is left out, narrows the least direct gap by 1.05 eV, and may move the onsets by as much. The absorption at 589 nm could then be much stronger. The Abbe number would be lower, with the edge so near to blue light. A solar cell's efficiency could be far from this one."]}, "run_times": {"this_property": ["HSE06 single point with band energies (7 atoms, 45 k-points, bands at 8 k-points): 41 s on 16 vCPUs (Intel Xeon).", "r²SCAN+rVV10 single point with independent-particle optics, 2 runs (7 atoms, 54 k-points): 24 s (1 k-point for the optics, 19 empty bands) and 3.1 min (48 empty bands, k·p interpolation between the k-points) on 4 vCPUs (Intel Xeon).", "Together these used 25 vCPU-minutes."]}}